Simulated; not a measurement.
{"formula": "SrAlF6", "space_group": "Fm-3m", "property": "electric field gradients and quadrupole couplings", "method": {"name": "r²SCAN", "program": "dft", "known_error": "In our tests on 74 crystals, none a known magnet or with a U, 83 quadrupole couplings lay typically 10% from the measured ones, but small ones can be far off, and in four salts with nearly degenerate d orbitals Fe's Mössbauer splittings were mostly 1.6 to 3 times too large."}, "notes": ["The gradients are for atoms at rest. Vzz is the tensor's principal value of largest size.", "The gradients are those of the magnetic state, whose order, uneven filling of the orbitals or slight distortion can give a site a gradient or an asymmetry that the structure's symmetry forbids. Where it makes a site's atoms differ, the largest is given.", "The remaining notes are on the crystal's structure and ground state.", "r²SCAN can give a metal moments that are too large, or that the real one lacks, and can choose the wrong order."], "caution": "The crystal's structure or ground state is in some doubt; see the notes after the results.", "values": {"sites": {"Sr": {"Vzz_1e21_V_per_m2": 0.0}, "Al": {"Vzz_1e21_V_per_m2": 0.0}, "F": {"Vzz_1e21_V_per_m2": 2.77, "asymmetry": 0.0, "Vzz_axis": "along ⟨100⟩ (towards a neighbouring Al)"}}}, "structure": {"cell": {"a": 8.408}, "sites": [["Sr", "4a", 0, 0, 0], ["Al", "4b", 0.5, 0.5, 0.5], ["F", "24e", 0.2869, 0, 0]], "relaxed_in": "r²SCAN", "starting_structure": "a calculated one from the Alexandria database"}, "ground_state": {"method": "r²SCAN", "program": "dft", "energy_above_hull_meV_per_atom": 168, "magnetic_order": "ferromagnetic", "kind_of_order_is_decided_in_this_method": false}, "notes_on_the_results": {"notes": ["Among the atoms of F, Vzz lies along 3 different directions.", "By Löwdin's projections, F's p orbital along the axis of Vzz holds 1.86 electrons, and the two across it 1.86 each on average. These counts move charge from anions to cations, so they compare only between sites with like neighbours, and to about 0.03 electron. In our tests an imbalance of under 0.2 electron followed the gradient poorly.", "The remaining notes are on the crystal's structure and ground state.", "The magnetic order is undecided, since the lowest states are too close to rank with confidence.", "The crystal's carriers and moments are those of holes in its anions' p bands. A functional without exact exchange spreads such holes too far, and so can a hybrid on the same symmetric structure. A real crystal would probably trap them, on single anions or in bonds between two, and not be a magnetic metal."]}, "run_times": {"this_property": ["r²SCAN single point with electric field gradients (8 atoms, 14×14×14 k-mesh, spin-polarised): 15 s on 16 vCPUs (AMD EPYC).", "r²SCAN single point with electric field gradients (8 atoms, 11×11×11 k-mesh, spin-polarised): 28 s on 4 vCPUs (AMD EPYC).", "r²SCAN single point (8 atoms, 864 k-points, spin-polarised): 28 s on 4 vCPUs (AMD EPYC).", "Together these used 7.7 vCPU-minutes."]}}